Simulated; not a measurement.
{"material": "amorphous SiO₂/largely crystalline HfO₂ with an oxide layer of Bi", "family": "dipole layers between amorphous silica and largely crystalline hafnia", "design": {"dopant": "Bi", "codopant": null, "share": 50}, "added_cations_1e14_per_cm2": {"Bi": 7.26}, "method": "Learned potentials made this structure. NEP89 quenched the two films, and PET-MAD relaxed them, and then, with every mass set to 25 u, melted the middle of the stack at 5000 K, held it at 3200 K for 4.5 ps, cooled it to 1400 K in 9 ps and then to 100 K, and relaxed it. r²SCAN at 500 eV (PAW, Γ point, dipole correction) then relaxed it for up to 12 steps, towards 0.12 eV/Å. Atoms tagged 0 stayed where the potentials put them, and those tagged 2 moved as one body. The undoped stacks' and crystalline oxides' values were calculated beforehand in the DFT code, with the same PAW files. A threshold shift is the vacuum step of a blank, which is the same stack with a layer of HfO₂, less this stack's.", "check_against_measurements": "This method missed its check: for six elements, differences between mean shifts were 0.32 V off, where 0.25 was allowed and predicting no change gives 0.44. That supports a large change's direction, and not its size. The other quantities are unchecked. No measured shift was compared for Bi.", "limits": "There is no silicon channel, gate metal or fixed charge, and the layer was put at the interface by hand. The potentials have no explicit long-range electrostatics. PET-MAD's energies favour large dipoles more than r²SCAN's do, so it probably exaggerates differences between layers. The slab's free faces can set its gap. The melt's height is fixed by an assumed volume for each oxide, which the added thickness mostly repeats.", "note": "This is one small glass. Its step scatters from glass to glass by 0.6 to 1.2 V, depending on the layer, so only the mean of many is a prediction. A state's shares are as the DFT code divides it among the atoms, and another division would give other shares.", "zero_of_the_shifts": "The blank only adds HfO₂ to HfO₂, which should shift nothing, yet its vacuum step lies 0.26 ± 0.05 V from that of the stack with no layer, for an unknown cause. So the zero of these shifts is unsure by about that much, and those from the blank were mostly more negative than the measured ones.", "threshold_shift_of_all_cells_V": {"mean": -0.673, "standard_error": 0.064, "cells": 128, "mean_from_the_stack_with_no_layer": -0.408}, "r2SCAN": {"vacuum_step_hafnia_less_silica_eV": -0.78, "slab_gap_eV": 3.602, "highest_filled_state_shares": {"O": 0.95, "Si": 0.0, "Hf": 0.05, "Bi": 0.0}, "lowest_empty_state_shares": {"O": 0.43, "Si": 0.01, "Hf": 0.04, "Bi": 0.52}, "threshold_shift_V": -0.585, "largest_force_left_eV_per_angstrom": 0.113, "dopants": {"Bi": {"effective_coordination_number": 3.9, "oxygen_bond_angstrom": 2.214, "share_of_its_oxygens_on_Si": 0.25, "share_of_its_oxygens_on_Hf": 0.86}}, "Si_O_Si_bridges": 42, "oxygens_on_one_Si": 12, "O_O_bonds": 0}, "structure_from_the_learned_potentials": {"cell_angstrom": [10.5, 10.5, 30.0], "elements": "O O O O O Si Si O Si Si Si Si O O O O O O Si O O O Si O Si Si O Si Si O O O O O O Si O O O O Si O O O O Si Si Si O O O Si Si Si O O O O O O O Si O O O Si O O Si Si O O Hf O O O Hf Hf O O O O Hf O O Hf O O Hf O Hf O O O Hf O O O O O Hf Hf O O O O O O O Hf O O O O O O O Hf Hf Hf Hf O O O O O Hf O O Hf Hf O O Hf Hf O O Hf Hf O Hf Hf O O O O O Bi Bi O Bi O O Bi O O O O Bi Bi O O Bi Bi", "tags": "00011101110100101100001110110011101000110001010010101100001001111000111112211211212111211122221112222112222221121112112221112222221211211211122111111111111111111111", "positions_angstrom": [[0.65, 7.372, 8.796], [7.923, 1.244, 9.024], [8.606, 9.774, 6.011], [3.109, 9.389, 10.595], [5.129, 9.694, 12.318], [8.227, 6.455, 9.984], [7.054, 9.508, 6.454], [7.4, 5.919, 11.267], [8.086, 2.841, 9.407], [4.885, 0.204, 17.684], [3.577, 5.791, 7.386], [3.84, 8.794, 11.948], [9.646, 9.429, 8.319], [1.666, 3.479, 5.459], [8.952, 7.862, 10.336], [0.365, 2.667, 7.557], [1.92, 1.027, 11.484], [1.087, 4.157, 10.012], [6.63, 6.561, 7.189], [2.725, 1.775, 7.081], [2.504, 6.864, 6.787], [7.392, 6.573, 8.634], [2.976, 2.217, 11.821], [4.551, 7.348, 11.691], [6.86, 4.425, 11.721], [6.426, 0.661, 8.762], [5.614, 0.575, 10.141], [10.16, 4.397, 10.64], [10.016, 9.482, 6.751], [9.395, 3.806, 5.687], [9.38, 2.96, 10.41], [9.382, 5.4, 9.654], [7.009, 0.947, 12.404], [0.58, 0.2, 6.568], [3.44, 0.826, 17.231], [1.262, 1.297, 7.571], [8.175, 3.65, 8.0], [7.003, 2.709, 5.76], [6.886, 3.482, 10.359], [2.856, 5.488, 11.491], [0.353, 3.848, 6.411], [1.536, 0.612, 8.999], [5.041, 6.431, 7.478], [4.427, 1.672, 12.26], [3.737, 4.37, 6.641], [4.176, 5.911, 12.331], [5.783, 1.675, 6.07], [3.136, 2.977, 6.075], [10.214, 5.001, 12.115], [4.432, 2.27, 5.342], [6.184, 0.662, 16.867], [7.929, 3.869, 6.413], [2.605, 4.595, 10.165], [1.797, 10.342, 10.399], [6.676, 9.743, 8.027], [6.801, 7.912, 6.284], [5.627, 1.62, 7.704], [6.175, 0.134, 5.628], [4.841, 9.057, 17.758], [0.434, 5.36, 7.027], [0.163, 8.031, 6.334], [10.204, 8.502, 9.521], [0.503, 9.382, 10.618], [2.234, 2.945, 13.062], [2.775, 8.786, 13.165], [0.928, 6.899, 7.24], [2.892, 5.455, 8.818], [7.207, 5.324, 6.302], [5.59, 0.646, 11.773], [1.399, 2.924, 14.474], [3.312, 3.168, 10.525], [3.815, 6.116, 13.906], [1.496, 0.295, 16.8], [1.461, 0.165, 22.645], [10.205, 8.27, 24.655], [10.148, 9.989, 17.013], [3.244, 2.318, 19.077], [3.208, 1.582, 23.128], [1.566, 6.307, 18.638], [10.357, 1.454, 20.955], [6.71, 0.212, 24.599], [7.846, 6.061, 14.255], [10.206, 6.83, 23.131], [7.787, 9.345, 18.483], [5.958, 6.284, 16.425], [8.423, 5.477, 20.427], [4.957, 7.945, 22.841], [8.442, 1.179, 15.103], [1.266, 5.449, 20.552], [1.292, 1.162, 18.719], [4.958, 9.418, 24.23], [8.469, 5.416, 22.645], [3.208, 0.212, 24.601], [8.454, 7.942, 22.843], [1.644, 4.671, 17.261], [2.124, 9.032, 19.367], [6.81, 4.277, 20.61], [6.704, 8.271, 24.658], [4.957, 2.696, 22.838], [6.709, 5.461, 24.6], [4.958, 4.167, 24.228], [10.228, 2.692, 19.362], [6.726, 6.714, 21.055], [10.21, 5.461, 24.605], [3.208, 5.463, 24.603], [3.208, 8.272, 24.655], [8.469, 0.165, 22.645], [1.46, 5.415, 22.646], [10.21, 0.21, 24.603], [9.671, 5.392, 14.004], [8.021, 6.736, 18.751], [8.458, 2.693, 22.843], [9.883, 9.5, 20.237], [4.921, 0.993, 19.123], [1.612, 3.764, 19.344], [1.457, 7.943, 22.844], [3.355, 3.668, 17.453], [8.174, 0.213, 16.822], [3.206, 6.832, 23.13], [6.705, 6.832, 23.131], [1.458, 9.417, 24.23], [10.175, 7.386, 14.051], [4.848, 6.8, 18.891], [0.252, 3.114, 17.287], [4.962, 0.169, 22.645], [10.21, 3.02, 24.652], [8.458, 9.416, 24.23], [6.706, 3.022, 24.654], [1.46, 2.693, 22.841], [1.46, 4.166, 24.23], [6.506, 7.609, 17.722], [3.21, 3.021, 24.654], [2.825, 1.383, 20.871], [3.09, 7.742, 18.188], [6.707, 1.583, 23.129], [10.19, 6.706, 20.887], [2.217, 8.867, 16.527], [8.461, 4.167, 24.229], [1.314, 0.044, 20.524], [7.094, 1.333, 20.887], [5.061, 5.532, 20.541], [10.209, 1.58, 23.128], [4.959, 5.418, 22.644], [8.683, 1.622, 18.221], [7.686, 8.598, 16.114], [1.441, 1.453, 15.191], [3.153, 6.268, 20.986], [8.791, 1.807, 13.098], [6.603, 2.583, 19.296], [5.337, 4.769, 12.21], [7.734, 9.75, 20.749], [10.212, 5.412, 16.087], [10.306, 3.344, 14.271], [8.883, 3.786, 16.648], [7.775, 3.757, 12.908], [8.766, 4.167, 18.748], [3.04, 6.281, 16.552], [2.04, 4.176, 15.27], [2.019, 7.524, 14.677], [9.819, 8.242, 18.511], [4.461, 3.687, 19.893], [10.097, 4.187, 20.769], [8.094, 8.096, 14.114], [4.494, 4.92, 15.698]]}, "structure_after_r2SCAN": {"cell_angstrom": [10.5, 10.5, 30.0], "elements": "O O O O O Si Si O Si Si Si Si O O O O O O Si O O O Si O Si Si O Si Si O O O O O O Si O O O O Si O O O O Si Si Si O O O Si Si Si O O O O O O O Si O O O Si O O Si Si O O Hf O O O Hf Hf O O O O Hf O O Hf O O Hf O Hf O O O Hf O O O O O Hf Hf O O O O O O O Hf O O O O O O O Hf Hf Hf Hf O O O O O Hf O O Hf Hf O O Hf Hf O O Hf Hf O Hf Hf O O O O O Bi Bi O Bi O O Bi O O O O Bi Bi O O Bi Bi", "tags": "00011101110100101100001110110011101000110001010010101100001001111000111112211211212111211122221112222112222221121112112221112222221211211211122111111111111111111111", "positions_angstrom": [[0.65, 7.372, 8.796], [7.923, 1.244, 9.024], [8.606, 9.774, 6.011], [3.17, 9.318, 10.384], [5.12, 9.656, 12.226], [8.289, 6.434, 9.932], [7.054, 9.508, 6.454], [7.471, 5.857, 11.191], [8.087, 2.834, 9.386], [4.82, 0.259, 17.348], [3.577, 5.791, 7.386], [3.874, 8.743, 11.759], [9.646, 9.429, 8.319], [1.666, 3.479, 5.459], [8.977, 7.849, 10.332], [0.365, 2.667, 7.557], [2.104, 0.935, 11.453], [1.142, 4.061, 9.966], [6.63, 6.561, 7.189], [2.725, 1.775, 7.081], [2.504, 6.864, 6.787], [7.392, 6.573, 8.634], [3.093, 2.191, 11.741], [4.601, 7.31, 11.481], [6.883, 4.395, 11.653], [6.426, 0.661, 8.762], [5.602, 0.581, 10.123], [10.211, 4.42, 10.529], [10.016, 9.482, 6.751], [9.395, 3.806, 5.687], [9.387, 2.997, 10.366], [9.451, 5.412, 9.518], [7.086, 0.825, 12.354], [0.58, 0.2, 6.568], [3.369, 0.846, 16.894], [1.262, 1.297, 7.571], [8.175, 3.65, 8.0], [7.003, 2.709, 5.76], [6.866, 3.434, 10.312], [2.883, 5.435, 11.447], [0.353, 3.848, 6.411], [1.536, 0.612, 8.999], [5.041, 6.431, 7.478], [4.541, 1.702, 12.263], [3.737, 4.37, 6.641], [4.234, 5.911, 12.203], [5.783, 1.675, 6.07], [3.136, 2.977, 6.075], [10.262, 5.109, 11.958], [4.432, 2.27, 5.342], [6.126, 0.713, 16.541], [7.929, 3.869, 6.413], [2.65, 4.535, 10.127], [1.866, 10.296, 10.346], [6.676, 9.743, 8.027], [6.801, 7.912, 6.284], [5.627, 1.62, 7.704], [6.175, 0.134, 5.628], [4.774, 9.114, 17.428], [0.434, 5.36, 7.027], [0.163, 8.031, 6.334], [10.222, 8.507, 9.52], [0.548, 9.376, 10.604], [2.267, 2.977, 12.876], [2.752, 8.727, 12.917], [0.928, 6.899, 7.24], [2.892, 5.455, 8.818], [7.207, 5.324, 6.302], [5.64, 0.614, 11.754], [1.362, 3.003, 14.235], [3.406, 3.121, 10.425], [3.915, 6.206, 13.763], [1.431, 0.316, 16.505], [1.354, 0.268, 22.291], [10.098, 8.373, 24.301], [10.088, 10.003, 16.726], [3.164, 2.375, 18.755], [3.101, 1.685, 22.774], [1.459, 6.4, 18.302], [10.266, 1.542, 20.609], [6.603, 0.315, 24.246], [7.761, 6.12, 13.992], [10.099, 6.933, 22.778], [7.717, 9.392, 18.187], [6.005, 6.178, 16.242], [8.321, 5.548, 20.091], [4.85, 8.048, 22.487], [8.476, 1.329, 14.928], [1.173, 5.539, 20.214], [1.215, 1.249, 18.385], [4.851, 9.521, 23.876], [8.362, 5.519, 22.292], [3.101, 0.316, 24.247], [8.348, 8.045, 22.49], [1.547, 4.751, 16.971], [1.979, 9.136, 18.966], [6.707, 4.352, 20.283], [6.597, 8.374, 24.304], [4.85, 2.799, 22.484], [6.602, 5.564, 24.246], [4.851, 4.271, 23.875], [10.143, 2.777, 19.043], [6.628, 6.8, 20.693], [10.104, 5.564, 24.251], [3.101, 5.566, 24.249], [3.102, 8.375, 24.302], [8.362, 0.268, 22.292], [1.353, 5.518, 22.292], [10.103, 0.313, 24.249], [9.607, 5.508, 13.808], [7.988, 6.81, 18.43], [8.351, 2.796, 22.489], [9.785, 9.599, 19.937], [4.849, 1.054, 18.787], [1.528, 3.853, 19.03], [1.35, 8.046, 22.491], [3.258, 3.706, 17.138], [8.119, 0.25, 16.552], [3.099, 6.936, 22.776], [6.598, 6.935, 22.778], [1.351, 9.521, 23.877], [10.082, 7.483, 13.777], [4.782, 6.887, 18.574], [0.16, 3.197, 16.985], [4.856, 0.272, 22.291], [10.103, 3.124, 24.299], [8.351, 9.52, 23.876], [6.599, 3.125, 24.3], [1.354, 2.796, 22.487], [1.353, 4.27, 23.876], [6.458, 7.654, 17.411], [3.103, 3.124, 24.301], [2.734, 1.462, 20.537], [3.032, 7.809, 17.872], [6.6, 1.686, 22.776], [10.094, 6.805, 20.52], [2.166, 8.883, 16.173], [8.354, 4.27, 23.876], [1.208, 0.131, 20.191], [7.004, 1.454, 20.52], [4.961, 5.609, 20.206], [10.102, 1.683, 22.775], [4.852, 5.521, 22.29], [8.608, 1.689, 17.91], [7.574, 8.668, 15.801], [1.373, 1.53, 14.945], [3.053, 6.384, 20.623], [8.871, 1.814, 12.932], [6.495, 2.692, 18.93], [5.368, 4.753, 12.121], [7.619, 9.859, 20.396], [10.149, 5.481, 15.835], [10.284, 3.414, 14.001], [8.772, 3.812, 16.345], [7.795, 3.713, 12.814], [8.641, 4.221, 18.433], [3.047, 6.331, 16.305], [1.981, 4.292, 14.991], [2.005, 7.475, 14.427], [9.794, 8.273, 18.262], [4.365, 3.765, 19.563], [10.007, 4.28, 20.44], [7.993, 8.166, 13.793], [4.489, 4.904, 15.491]]}, "run_times": ["melt and quench of 2 cells with the learned potential PET-MAD, 64 runs (164 atoms): 2,056 to 6,137 s each on 4 vCPUs (AMD EPYC, Intel Xeon).", "r²SCAN relaxation, 128 runs (164 atoms): 102 to 1,683 s each on 16 vCPUs (AMD EPYC, Intel Xeon).", "HSE06 single point, 4 runs (164 atoms): 392 to 1,036 s each on 16 vCPUs (AMD EPYC, Intel Xeon)."]}